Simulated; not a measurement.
{"formula": "Rb2CoCrSe4", "space_group": "Fddd", "property": "electric field gradients and quadrupole couplings", "method": {"name": "r²SCAN+rVV10", "program": "dft", "known_error": "In our tests on 74 crystals, none a known magnet or with a U, 83 quadrupole couplings lay typically 10% from the measured ones, but small ones can be far off, and in four salts with nearly degenerate d orbitals Fe's Mössbauer splittings were mostly 1.6 to 3 times too large."}, "notes": ["The gradients are for atoms at rest. Vzz is the tensor's principal value of largest size. A coupling is the size of eQVzz/h, for the isotope's tabulated quadrupole moment Q (Stone, IAEA, INDC(NDS)-0833, 2021).", "The gradients are those of the magnetic state, whose order, uneven filling of the orbitals or slight distortion can give a site a gradient or an asymmetry that the structure's symmetry forbids. Where it makes a site's atoms differ, the largest is given. An NQR line leaves out the hyperfine field of that order, which would split it.", "The remaining notes are on the crystal's structure and ground state.", "r²SCAN's large moments can open a gap in a chalcogenide or pnictide of Fe, Co or Ni that is really a metal, as FeSe is, though a real gap may also be over twice as wide.", "r²SCAN+rVV10 can choose the wrong magnetic order, or give one to a crystal that really has none."], "values": {"sites": {"Rb": {"Vzz_1e21_V_per_m2": 1.2, "asymmetry": 0.61, "isotope": "87Rb", "quadrupole_coupling_size_MHz": 3.87, "highest_NQR_line_MHz": 2.05}, "Co": {"Vzz_1e21_V_per_m2": 6.32, "asymmetry": 0.79, "Vzz_axis": "along c", "isotope": "59Co", "quadrupole_coupling_size_MHz": 64.2, "highest_NQR_line_MHz": 12.9}, "Cr": {"Vzz_1e21_V_per_m2": 2.17, "asymmetry": 0.43, "isotope": "53Cr", "quadrupole_coupling_size_MHz": 7.87, "highest_NQR_line_MHz": 4.05}, "Se": {"Vzz_1e21_V_per_m2": -10.3, "asymmetry": 0.04}}}, "structure": {"origin_choice": 2, "cell": {"a": 5.608, "b": 13.537, "c": 24.06}, "sites": [["Rb", "16g", 0.125, 0.125, 0.4448], ["Co", "8a", 0.125, 0.125, 0.125], ["Cr", "8b", 0.125, 0.125, 0.625], ["Se", "32h", 0.119, 0.2797, 0.9312]], "relaxed_in": "r²SCAN+rVV10", "starting_structure": "a calculated one from the Alexandria database"}, "ground_state": {"method": "r²SCAN+rVV10", "program": "dft", "energy_above_hull_meV_per_atom": 43, "magnetic_order": "antiferromagnetic"}, "notes_on_the_results": {"notes": ["By Löwdin's projections, Co's d orbitals hold 7.56 electrons, and dxy + dx²−y² − (dxz + dyz)/2 − dz² is +0.20, with z along the axis of Vzz. These counts move charge from anions to cations, so they compare only between sites with like neighbours, and to about 0.03 electron. A positive imbalance makes Vzz more positive, but uneven p orbitals, which aren't counted, often outweigh it."]}, "run_times": {"this_property": ["r²SCAN+rVV10 single point with electric field gradients (16 atoms, 120 k-points, spin-polarised): 11 min on 16 vCPUs (Intel Xeon).", "r²SCAN+rVV10 single point (16 atoms, 120 k-points, spin-polarised): 12 min on 16 vCPUs (Intel Xeon).", "Together these used 6.3 vCPU-hours."]}}